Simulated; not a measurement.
{"material": "amorphous Sn₆₂Al₃₈ oxide", "nominal_atomic_percent": {"Al": 13.52, "O": 64.41, "Sn": 22.06}, "how_its_cells_were_made": "The learned potential PET-MAD-S 1.6 cooled 6 melts of about 103 atoms (starting temperature 3300 to 3800 K) at 73 to 83 K/ps, with its pressure corrected to DFT's, to 45% of their starting temperature, and then to 300 K in a few ps. VASP, in r²SCAN+rVV10 without spin, then relaxed each glass's atoms and volume at 0 K. Springs kept the hot anions from pairing. So fast a quench leaves more disorder than a real glass has, and the composition may really crystallise or unmix.", "cells": 6, "density": {"method": "The volume that VASP's r²SCAN+rVV10 gave after the learned potential's quench.", "known_error": "It was 4% from the measured density (root mean square) in 45 oxide glasses and dense films.", "g_per_cm3": 5.62}, "thermal_conductivity": {"method": "Calculated by the harmonic theory of Allen and Feldman, in r²SCAN+rVV10 without spin, by our plane-wave PAW DFT code. That relaxed each cell's atoms again at its volume, to 0.003 eV/Å, and found its force constants by perturbation theory, at 500 eV and Γ. They were interpolated to 4×4×4 wavevectors, with the long-ranged forces of the Born charges. A mode's diffusivity sums its couplings to the others by the heat flux, and we gave that sum's delta function a Gaussian's standard deviation of 1.2 to 1.3 meV, which is four spacings of the lower half of the modes. The modes have Bose–Einstein statistics, and the structure is frozen at every temperature. Anharmonicity, the long free paths of sound waves, any electrons' heat and a film's interfaces are left out.", "known_error": "It usually reads low, and it failed its check on films. For about 55 bulk oxide glasses at room temperature, it gave a median 0.8 of the measured value, and 0.65 to 1.1 for eight in ten. About a quarter of those were measured as diffusivities, which we multiplied by our own heat capacities. For 19 oxide and nitride films the median was 0.8 too, but that range was 0.5 to 1.6, and it predicted the changes between one laboratory's films no better than assuming none. In–Zn and In–Ga–Zn oxides read 0.45 to 0.75, and no oxide of Hf or Zr could be checked. Other temperatures are nearly unchecked, and the cold values can be much lower still, as Si₃N₄'s was at 100 K.", "numerical_tests": "In tests on three to fourteen oxide cells each, other k-points, a higher cutoff or HSE06 moved the value at 300 K by under 2%. Twice the atoms moved Al₂O₃'s by 2%, and SiO₂'s by −1 ± 8%. VASP's force constants, with our own sum, agreed within 3% in two cells.", "at_300_k_w_per_m_k": 0.875, "its_standard_error_over_the_cells": 0.02, "by_cell_at_300_k_w_per_m_k": {"1": 0.822, "2": 0.916, "3": 0.871, "4": 0.862, "5": 0.857, "6": 0.918}, "thermal_diffusivity_at_300_k_mm2_per_s": 0.35, "by_temperature_w_per_m_k": {"100 K": 0.416, "150 K": 0.588, "200 K": 0.715, "250 K": 0.808, "300 K": 0.875, "400 K": 0.959, "500 K": 1.01, "600 K": 1.04}}, "minimum_thermal_conductivity": {"method": "Cahill and Pohl's formula, for comparison, with the speeds of sound from Voigt's averages of VASP's r²SCAN+rVV10 elastic constants. For those a learned potential proposed how the ions follow a strain.", "known_error": "For about 75 oxides and nitrides, the value at 300 K was a median 1.0 times the measured one, and 0.7 to 1.6 for eight in ten. Such cells' Young's moduli average about a fifth under the measured ones, so the speeds are probably a tenth low.", "longitudinal_and_transverse_speeds_km_per_s": [5.9, 3.2], "at_300_k_w_per_m_k": 1.1, "at_high_temperature_w_per_m_k": 1.3}, "thermodynamics": {"method": "Our harmonic sums over the same r²SCAN+rVV10 modes of our DFT code, at constant volume.", "known_error": "They weren't checked against measurements. They leave out anharmonicity, expansion, the glass transition and the configurational entropy.", "heat_capacity_j_per_g_k": {"100 K": 0.161, "150 K": 0.256, "200 K": 0.335, "250 K": 0.397, "300 K": 0.444, "400 K": 0.505, "500 K": 0.541, "600 K": 0.563}, "vibrational_entropy_at_300_k_j_per_k_and_mole_of_atoms": 17.1, "zero_point_energy_mev_per_atom": 76.7}, "vibrations": {"method": "Our sums over the same harmonic r²SCAN+rVV10 modes and Allen–Feldman diffusivities of our DFT code, with the cells pooled. A participation ratio is 1 where all atoms share a mode's energy equally.", "known_error": "They weren't checked against measurements. In four cells of various glasses, VASP's wavenumbers agreed within about 5 cm⁻¹ (root mean square). So small a cell describes the lowest band poorly, and overstates a localised mode's participation ratio.", "columns": ["per cent of the modes", "their mean diffusivity in mm²/s", "per cent of the conductivity at 300 K", "their mean participation ratio at Γ", "per cent of the infrared intensity at Γ, by the Born charges of every cell"], "by_wavenumber_per_cm": {"0 to 50": [0.7, 1.479, 4.3, 0.1, 0.0], "50 to 100": [5.1, 0.615, 12.3, 0.21, 0.8], "100 to 150": [8.1, 0.472, 14.7, 0.26, 1.6], "150 to 200": [8.0, 0.414, 12.5, 0.33, 2.8], "200 to 250": [8.0, 0.368, 10.7, 0.4, 5.1], "250 to 300": [7.7, 0.322, 8.6, 0.4, 5.7], "300 to 350": [7.0, 0.287, 6.6, 0.41, 7.3], "350 to 400": [6.6, 0.279, 5.6, 0.38, 7.2], "400 to 450": [6.7, 0.27, 5.1, 0.36, 7.9], "450 to 500": [6.5, 0.276, 4.7, 0.35, 9.3], "500 to 550": [6.5, 0.266, 4.2, 0.33, 10.5], "550 to 600": [5.9, 0.254, 3.3, 0.29, 10.7], "600 to 650": [5.1, 0.232, 2.4, 0.27, 8.0], "650 to 700": [4.8, 0.215, 1.9, 0.23, 6.1], "700 to 750": [4.5, 0.199, 1.4, 0.2, 6.1], "750 to 800": [3.8, 0.183, 1.0, 0.16, 4.2], "800 to 850": [2.7, 0.13, 0.4, 0.1, 3.1], "850 to 900": [1.5, 0.089, 0.2, 0.05, 2.3], "900 to 950": [0.7, 0.058, 0.0, 0.03, 1.2], "950 to 1000": [0.1, 0.024, 0.0, 0.02, 0.1]}}, "dielectric_response": {"method": "Perturbation theory in r²SCAN+rVV10 by our DFT code, on a shifted 2×2×2 mesh, with the ions' part from the harmonic modes at Γ. One soft mode can dominate that part in a cell, so these are medians over every cell.", "known_error": "These weren't themselves checked against measurements. In 356 oxide cells both constants were a median 2% above those of a method in VASP, whose static constant erred by about 25% against measured oxides. That one was 1.6 to 1.8 times too high for five of nine films with much La or Zr, and only 0.4 to 0.6 of the four highest measured constants, those of Nb₂O₅, SrTa₂O₆, LaLuO₃ and a bismuth borate.", "electronic_dielectric_constant": 3.87, "static_dielectric_constant": 13.1, "mean_born_charges_e": {"Al": 2.96, "O": -2.01, "Sn": 4.08}}, "run_times": ["r²SCAN+rVV10 relaxation, perturbation theory with a field and Allen–Feldman sums in our DFT code, 6 runs (101 to 104 atoms): 504 to 600 s each on 16 vCPUs (AMD EPYC)."]}